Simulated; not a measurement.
{"formula": "Y4Al2O9", "space_group": "P2_1/c", "property": "shifts of the vibrations at Γ with pressure", "method": {"name": "harmonic modes at Γ, from force constants by perturbation theory in r²SCAN, in cells with 2% less and more volume, with the shape and atoms relaxed", "program": "The DFT code, with our own scripts for the modes and their slopes", "known_error": "In our tests on 14 insulators without moments, half of 62 measured slopes, all under 10 cm⁻¹ per GPa, were met within 0.4, and nine in ten within 1.1."}, "notes": ["A Grüneisen parameter is −d ln ν/d ln V, and a slope is that times the frequency over the bulk modulus, both at zero pressure and 0 K.", "In our tests, two codes' Grüneisen parameters differed by up to 0.15 for lines above 170 cm⁻¹, and mostly by up to 0.4 for those from 90 to 150, and none under 90 was compared. For a line near 90 cm⁻¹ that pressure softens fast, they were −5.9 and −4.4.", "Polar modes are taken at their transverse frequencies.", "The cell's angles change too, so the axes' changes needn't add up to the volume's.", "The remaining notes are on the crystal's structure and ground state.", "The gap in r²SCAN is typically 20 to 30% too narrow, by our tests."], "values": {"highest_mode_slope_cm-1_per_GPa": 5.5, "highest_mode_gruneisen_parameter": 0.78, "least_gruneisen_parameter_of_modes_from_50_cm-1": -1.4, "modes": [{"frequency_cm-1": 87, "symmetry": "Bg", "allowed_in": "Raman", "gruneisen_parameter": 1.9, "slope_cm-1_per_GPa": 1.3, "kinetic_energy_and_motion": "Y 70%, O 27%"}, {"frequency_cm-1": 89, "symmetry": "Ag", "allowed_in": "Raman", "gruneisen_parameter": -1.4, "slope_cm-1_per_GPa": -0.9, "kinetic_energy_and_motion": "Y 67%, O 17%, Al 15%"}, {"frequency_cm-1": 95, "symmetry": "Ag", "allowed_in": "Raman", "gruneisen_parameter": 2.3, "slope_cm-1_per_GPa": 1.7, "kinetic_energy_and_motion": "Y 67%, O 25%"}, {"frequency_cm-1": 97, "symmetry": "Au", "allowed_in": "infrared", "gruneisen_parameter": 1.5, "slope_cm-1_per_GPa": 1.1, "kinetic_energy_and_motion": "Y 88%"}, {"frequency_cm-1": 99, "symmetry": "Bg", "allowed_in": "Raman", "gruneisen_parameter": 0.6, "slope_cm-1_per_GPa": 0.5, "kinetic_energy_and_motion": "Y 81%"}, {"frequency_cm-1": 105, "symmetry": "Au", "allowed_in": "infrared", "gruneisen_parameter": 0.7, "slope_cm-1_per_GPa": 0.5, "kinetic_energy_and_motion": "Y 86%"}, {"frequency_cm-1": 108, "symmetry": "Ag", "allowed_in": "Raman", "gruneisen_parameter": 2.6, "slope_cm-1_per_GPa": 2.2, "kinetic_energy_and_motion": "Y 75%, O 23%"}, {"frequency_cm-1": 110, "symmetry": "Bu", "allowed_in": "infrared", "gruneisen_parameter": 2.4, "slope_cm-1_per_GPa": 2.0, "kinetic_energy_and_motion": "Y 86%"}, {"frequency_cm-1": 114, "symmetry": "Ag", "allowed_in": "Raman", "gruneisen_parameter": 1.1, "slope_cm-1_per_GPa": 1.0, "kinetic_energy_and_motion": "Y 77%, O 19%"}, {"frequency_cm-1": 115, "symmetry": "Au", "allowed_in": "infrared", "gruneisen_parameter": 1.6, "slope_cm-1_per_GPa": 1.4, "kinetic_energy_and_motion": "Y 81%, O 17%"}, {"frequency_cm-1": 117, "symmetry": "Au", "allowed_in": "infrared", "gruneisen_parameter": 1.3, "slope_cm-1_per_GPa": 1.2, "kinetic_energy_and_motion": "Y 83%, O 16%"}, {"frequency_cm-1": 119, "symmetry": "Ag", "allowed_in": "Raman", "gruneisen_parameter": 0.8, "slope_cm-1_per_GPa": 0.8, "kinetic_energy_and_motion": "Y 81%, O 16%"}, {"frequency_cm-1": 122, "symmetry": "Bg", "allowed_in": "Raman", "gruneisen_parameter": 1.8, "slope_cm-1_per_GPa": 1.7, "kinetic_energy_and_motion": "Y 91%"}, {"frequency_cm-1": 125, "symmetry": "Bu", "allowed_in": "infrared", "gruneisen_parameter": 1.6, "slope_cm-1_per_GPa": 1.5, "kinetic_energy_and_motion": "Y 86%"}, {"frequency_cm-1": 127, "symmetry": "Au", "allowed_in": "infrared", "gruneisen_parameter": 1.1, "slope_cm-1_per_GPa": 1.1, "kinetic_energy_and_motion": "Y 85%"}, {"frequency_cm-1": 128, "symmetry": "Ag", "allowed_in": "Raman", "gruneisen_parameter": 0.5, "slope_cm-1_per_GPa": 0.5, "kinetic_energy_and_motion": "Y 83%"}, {"frequency_cm-1": 131, "symmetry": "Bu", "allowed_in": "infrared", "gruneisen_parameter": 1.0, "slope_cm-1_per_GPa": 1.1, "kinetic_energy_and_motion": "Y 66%, O 28%"}, {"frequency_cm-1": 132, "symmetry": "Bg", "allowed_in": "Raman", "gruneisen_parameter": 1.4, "slope_cm-1_per_GPa": 1.4, "kinetic_energy_and_motion": "Y 83%"}, {"frequency_cm-1": 133, "symmetry": "Bu", "allowed_in": "infrared", "gruneisen_parameter": 1.1, "slope_cm-1_per_GPa": 1.2, "kinetic_energy_and_motion": "Y 81%, O 16%"}, {"frequency_cm-1": 135, "symmetry": "Ag", "allowed_in": "Raman", "gruneisen_parameter": 1.6, "slope_cm-1_per_GPa": 1.6, "kinetic_energy_and_motion": "Y 89%"}, {"frequency_cm-1": 139, "symmetry": "Au", "allowed_in": "infrared", "gruneisen_parameter": 1.1, "slope_cm-1_per_GPa": 1.2, "kinetic_energy_and_motion": "Y 68%, O 26%"}, {"frequency_cm-1": 140, "symmetry": "Bg", "allowed_in": "Raman", "gruneisen_parameter": 0.9, "slope_cm-1_per_GPa": 0.9, "kinetic_energy_and_motion": "Y 86%"}, {"frequency_cm-1": 145, "symmetry": "Bu", "allowed_in": "infrared", "gruneisen_parameter": 0.6, "slope_cm-1_per_GPa": 0.7, "kinetic_energy_and_motion": "Y 89%"}, {"frequency_cm-1": 148, "symmetry": "Au", "allowed_in": "infrared", "gruneisen_parameter": 0.9, "slope_cm-1_per_GPa": 1.1, "kinetic_energy_and_motion": "Y 61%, O 32%"}, {"frequency_cm-1": 153, "symmetry": "Ag", "allowed_in": "Raman", "gruneisen_parameter": 1.3, "slope_cm-1_per_GPa": 1.6, "kinetic_energy_and_motion": "Y 75%, O 19%"}, {"frequency_cm-1": 158, "symmetry": "Bg", "allowed_in": "Raman", "gruneisen_parameter": 1.1, "slope_cm-1_per_GPa": 1.4, "kinetic_energy_and_motion": "Y 86%"}, {"frequency_cm-1": 160, "symmetry": "Bu", "allowed_in": "infrared", "gruneisen_parameter": 0.9, "slope_cm-1_per_GPa": 1.1, "kinetic_energy_and_motion": "Y 74%, O 23%"}, {"frequency_cm-1": 164, "symmetry": "Bg", "allowed_in": "Raman", "gruneisen_parameter": 1.0, "slope_cm-1_per_GPa": 1.2, "kinetic_energy_and_motion": "Y 86%"}, {"frequency_cm-1": 164, "symmetry": "Ag", "allowed_in": "Raman", "gruneisen_parameter": 2.3, "slope_cm-1_per_GPa": 2.9, "kinetic_energy_and_motion": "Y 54%, O 33%"}, {"frequency_cm-1": 166, "symmetry": "Au", "allowed_in": "infrared", "gruneisen_parameter": 1.0, "slope_cm-1_per_GPa": 1.3, "kinetic_energy_and_motion": "O 61%, Y 30%"}, {"frequency_cm-1": 171, "symmetry": "Bu", "allowed_in": "infrared", "gruneisen_parameter": 1.72, "slope_cm-1_per_GPa": 2.3, "kinetic_energy_and_motion": "Y 73%, O 22%"}, {"frequency_cm-1": 171, "symmetry": "Au", "allowed_in": "infrared", "gruneisen_parameter": 1.48, "slope_cm-1_per_GPa": 1.9, "kinetic_energy_and_motion": "Y 80%, O 16%"}, {"frequency_cm-1": 173, "symmetry": "Ag", "allowed_in": "Raman", "gruneisen_parameter": 1.27, "slope_cm-1_per_GPa": 1.7, "kinetic_energy_and_motion": "Y 54%, O 38%"}, {"frequency_cm-1": 173, "symmetry": "Bg", "allowed_in": "Raman", "gruneisen_parameter": 0.72, "slope_cm-1_per_GPa": 1.0, "kinetic_energy_and_motion": "O 71%, Y 21%"}, {"frequency_cm-1": 176, "symmetry": "Au", "allowed_in": "infrared", "gruneisen_parameter": 1.28, "slope_cm-1_per_GPa": 1.7, "kinetic_energy_and_motion": "Y 78%, O 20%"}, {"frequency_cm-1": 179, "symmetry": "Bu", "allowed_in": "infrared", "gruneisen_parameter": 1.62, "slope_cm-1_per_GPa": 2.2, "kinetic_energy_and_motion": "O 51%, Y 41%"}, {"frequency_cm-1": 179, "symmetry": "Bg", "allowed_in": "Raman", "gruneisen_parameter": 1.47, "slope_cm-1_per_GPa": 2.0, "kinetic_energy_and_motion": "Y 59%, O 38%"}, {"frequency_cm-1": 183, "symmetry": "Bu", "allowed_in": "infrared", "gruneisen_parameter": 1.56, "slope_cm-1_per_GPa": 2.2, "kinetic_energy_and_motion": "O 58%, Y 28%"}, {"frequency_cm-1": 184, "symmetry": "Ag", "allowed_in": "Raman", "gruneisen_parameter": 1.72, "slope_cm-1_per_GPa": 2.4, "kinetic_energy_and_motion": "O 49%, Y 40%"}, {"frequency_cm-1": 189, "symmetry": "Bg", "allowed_in": "Raman", "gruneisen_parameter": 0.97, "slope_cm-1_per_GPa": 1.4, "kinetic_energy_and_motion": "Y 61%, O 31%"}, {"frequency_cm-1": 192, "symmetry": "Ag", "allowed_in": "Raman", "gruneisen_parameter": 1.51, "slope_cm-1_per_GPa": 2.2, "kinetic_energy_and_motion": "O 48%, Y 43%"}, {"frequency_cm-1": 194, "symmetry": "Au", "allowed_in": "infrared", "gruneisen_parameter": 2.31, "slope_cm-1_per_GPa": 3.5, "kinetic_energy_and_motion": "O 60%, Al 27%"}, {"frequency_cm-1": 200, "symmetry": "Bu", "allowed_in": "infrared", "gruneisen_parameter": 1.77, "slope_cm-1_per_GPa": 2.7, "kinetic_energy_and_motion": "O 51%, Y 43%"}, {"frequency_cm-1": 203, "symmetry": "Bg", "allowed_in": "Raman", "gruneisen_parameter": 1.16, "slope_cm-1_per_GPa": 1.8, "kinetic_energy_and_motion": "Y 64%, O 30%"}, {"frequency_cm-1": 204, "symmetry": "Bg", "allowed_in": "Raman", "gruneisen_parameter": 2.23, "slope_cm-1_per_GPa": 3.5, "kinetic_energy_and_motion": "O 44%, Y 38%, Al 18%"}, {"frequency_cm-1": 213, "symmetry": "Bg", "allowed_in": "Raman", "gruneisen_parameter": 1.63, "slope_cm-1_per_GPa": 2.7, "kinetic_energy_and_motion": "Y 64%, O 19%, Al 17%"}, {"frequency_cm-1": 215, "symmetry": "Bu", "allowed_in": "infrared", "gruneisen_parameter": 1.16, "slope_cm-1_per_GPa": 1.9, "kinetic_energy_and_motion": "Y 67%, O 23%"}, {"frequency_cm-1": 221, "symmetry": "Au", "allowed_in": "infrared", "gruneisen_parameter": 1.69, "slope_cm-1_per_GPa": 2.9, "kinetic_energy_and_motion": "O 79%; bends Al₂O₇ groups"}, {"frequency_cm-1": 222, "symmetry": "Au", "allowed_in": "infrared", "gruneisen_parameter": 0.75, "slope_cm-1_per_GPa": 1.3, "kinetic_energy_and_motion": "Y 44%, O 44%"}, {"frequency_cm-1": 224, "symmetry": "Ag", "allowed_in": "Raman", "gruneisen_parameter": 1.22, "slope_cm-1_per_GPa": 2.1, "kinetic_energy_and_motion": "O 50%, Y 42%"}, {"frequency_cm-1": 226, "symmetry": "Bu", "allowed_in": "infrared", "gruneisen_parameter": 1.31, "slope_cm-1_per_GPa": 2.3, "kinetic_energy_and_motion": "O 53%, Y 39%"}, {"frequency_cm-1": 226, "symmetry": "Bg", "allowed_in": "Raman", "gruneisen_parameter": 1.21, "slope_cm-1_per_GPa": 2.1, "kinetic_energy_and_motion": "O 53%, Y 41%"}, {"frequency_cm-1": 230, "symmetry": "Ag", "allowed_in": "Raman", "gruneisen_parameter": 1.63, "slope_cm-1_per_GPa": 2.9, "kinetic_energy_and_motion": "O 57%, Y 37%; stretches Y–O"}, {"frequency_cm-1": 234, "symmetry": "Bg", "allowed_in": "Raman", "gruneisen_parameter": 1.34, "slope_cm-1_per_GPa": 2.4, "kinetic_energy_and_motion": "Y 52%, O 40%"}, {"frequency_cm-1": 234, "symmetry": "Bu", "allowed_in": "infrared", "gruneisen_parameter": 0.63, "slope_cm-1_per_GPa": 1.1, "kinetic_energy_and_motion": "Y 58%, O 40%"}, {"frequency_cm-1": 235, "symmetry": "Au", "allowed_in": "infrared", "gruneisen_parameter": 1.32, "slope_cm-1_per_GPa": 2.4, "kinetic_energy_and_motion": "Y 47%, O 37%, Al 16%"}, {"frequency_cm-1": 237, "symmetry": "Ag", "allowed_in": "Raman", "gruneisen_parameter": 1.23, "slope_cm-1_per_GPa": 2.2, "kinetic_energy_and_motion": "O 59%, Y 26%"}, {"frequency_cm-1": 239, "symmetry": "Au", "allowed_in": "infrared", "gruneisen_parameter": 1.79, "slope_cm-1_per_GPa": 3.3, "kinetic_energy_and_motion": "O 52%, Y 41%; stretches Y–O"}, {"frequency_cm-1": 239, "symmetry": "Bu", "allowed_in": "infrared", "gruneisen_parameter": 1.37, "slope_cm-1_per_GPa": 2.5, "kinetic_energy_and_motion": "Y 68%, O 29%"}, {"frequency_cm-1": 246, "symmetry": "Ag", "allowed_in": "Raman", "gruneisen_parameter": 1.27, "slope_cm-1_per_GPa": 2.4, "kinetic_energy_and_motion": "O 49%, Y 33%, Al 18%"}, {"frequency_cm-1": 258, "symmetry": "Bg", "allowed_in": "Raman", "gruneisen_parameter": 0.75, "slope_cm-1_per_GPa": 1.5, "kinetic_energy_and_motion": "Y 44%, O 41%"}, {"frequency_cm-1": 259, "symmetry": "Ag", "allowed_in": "Raman", "gruneisen_parameter": 1.49, "slope_cm-1_per_GPa": 3.0, "kinetic_energy_and_motion": "O 55%, Y 34%; stretches Y–O"}, {"frequency_cm-1": 260, "symmetry": "Au", "allowed_in": "infrared", "gruneisen_parameter": 1.03, "slope_cm-1_per_GPa": 2.1, "kinetic_energy_and_motion": "O 53%, Al 29%, Y 18%"}, {"frequency_cm-1": 261, "symmetry": "Bu", "allowed_in": "infrared", "gruneisen_parameter": 0.58, "slope_cm-1_per_GPa": 1.2, "kinetic_energy_and_motion": "O 70%, Y 16%; stretches Y–O"}, {"frequency_cm-1": 264, "symmetry": "Au", "allowed_in": "infrared", "gruneisen_parameter": 1.26, "slope_cm-1_per_GPa": 2.6, "kinetic_energy_and_motion": "O 59%, Y 39%"}, {"frequency_cm-1": 268, "symmetry": "Ag", "allowed_in": "Raman", "gruneisen_parameter": 1.3, "slope_cm-1_per_GPa": 2.7, "kinetic_energy_and_motion": "Y 44%, O 42%"}, {"frequency_cm-1": 269, "symmetry": "Bg", "allowed_in": "Raman", "gruneisen_parameter": 0.93, "slope_cm-1_per_GPa": 1.9, "kinetic_energy_and_motion": "O 60%, Y 28%; stretches Y–O"}, {"frequency_cm-1": 275, "symmetry": "Bg", "allowed_in": "Raman", "gruneisen_parameter": 1.25, "slope_cm-1_per_GPa": 2.6, "kinetic_energy_and_motion": "O 56%, Y 40%"}, {"frequency_cm-1": 276, "symmetry": "Bu", "allowed_in": "infrared", "gruneisen_parameter": 0.94, "slope_cm-1_per_GPa": 2.0, "kinetic_energy_and_motion": "O 57%, Y 22%, Al 21%"}, {"frequency_cm-1": 277, "symmetry": "Ag", "allowed_in": "Raman", "gruneisen_parameter": 1.17, "slope_cm-1_per_GPa": 2.5, "kinetic_energy_and_motion": "O 49%, Y 48%"}, {"frequency_cm-1": 278, "symmetry": "Au", "allowed_in": "infrared", "gruneisen_parameter": 1.17, "slope_cm-1_per_GPa": 2.5, "kinetic_energy_and_motion": "Y 57%, O 38%"}, {"frequency_cm-1": 282, "symmetry": "Bg", "allowed_in": "Raman", "gruneisen_parameter": 1.25, "slope_cm-1_per_GPa": 2.7, "kinetic_energy_and_motion": "O 63%, Al 24%"}, {"frequency_cm-1": 290, "symmetry": "Bu", "allowed_in": "infrared", "gruneisen_parameter": 1.48, "slope_cm-1_per_GPa": 3.3, "kinetic_energy_and_motion": "O 65%, Y 24%"}, {"frequency_cm-1": 293, "symmetry": "Au", "allowed_in": "infrared", "gruneisen_parameter": 1.15, "slope_cm-1_per_GPa": 2.6, "kinetic_energy_and_motion": "O 80%, Y 18%; bends Al₂O₇ groups"}, {"frequency_cm-1": 295, "symmetry": "Bu", "allowed_in": "infrared", "gruneisen_parameter": 1.32, "slope_cm-1_per_GPa": 3.0, "kinetic_energy_and_motion": "O 76%, Y 16%; stretches Y–O"}, {"frequency_cm-1": 300, "symmetry": "Bg", "allowed_in": "Raman", "gruneisen_parameter": 1.16, "slope_cm-1_per_GPa": 2.7, "kinetic_energy_and_motion": "O 79%; stretches Y–O"}, {"frequency_cm-1": 302, "symmetry": "Ag", "allowed_in": "Raman", "gruneisen_parameter": 1.52, "slope_cm-1_per_GPa": 3.5, "kinetic_energy_and_motion": "O 80%, Y 15%; stretches Y–O"}, {"frequency_cm-1": 307, "symmetry": "Au", "allowed_in": "infrared", "gruneisen_parameter": 1.12, "slope_cm-1_per_GPa": 2.7, "kinetic_energy_and_motion": "O 78%, Y 16%; stretches Y–O"}, {"frequency_cm-1": 309, "symmetry": "Bu", "allowed_in": "infrared", "gruneisen_parameter": 1.23, "slope_cm-1_per_GPa": 2.9, "kinetic_energy_and_motion": "O 79%; stretches Y–O"}, {"frequency_cm-1": 312, "symmetry": "Bu", "allowed_in": "infrared", "gruneisen_parameter": 0.96, "slope_cm-1_per_GPa": 2.3, "kinetic_energy_and_motion": "O 79%, Y 17%; stretches Y–O"}, {"frequency_cm-1": 313, "symmetry": "Ag", "allowed_in": "Raman", "gruneisen_parameter": 0.98, "slope_cm-1_per_GPa": 2.4, "kinetic_energy_and_motion": "O 70%, Y 29%; stretches Y–O"}, {"frequency_cm-1": 318, "symmetry": "Ag", "allowed_in": "Raman", "gruneisen_parameter": 1.18, "slope_cm-1_per_GPa": 2.9, "kinetic_energy_and_motion": "O 77%, Y 19%; stretches Y–O"}, {"frequency_cm-1": 320, "symmetry": "Bg", "allowed_in": "Raman", "gruneisen_parameter": 1.05, "slope_cm-1_per_GPa": 2.6, "kinetic_energy_and_motion": "O 74%; stretches Y–O"}, {"frequency_cm-1": 323, "symmetry": "Au", "allowed_in": "infrared", "gruneisen_parameter": 1.07, "slope_cm-1_per_GPa": 2.7, "kinetic_energy_and_motion": "O 77%, Al 19%; stretches Y–O"}, {"frequency_cm-1": 324, "symmetry": "Bu", "allowed_in": "infrared", "gruneisen_parameter": 1.64, "slope_cm-1_per_GPa": 4.1, "kinetic_energy_and_motion": "O 87%; stretches Y–O"}, {"frequency_cm-1": 326, "symmetry": "Bg", "allowed_in": "Raman", "gruneisen_parameter": 1.4, "slope_cm-1_per_GPa": 3.5, "kinetic_energy_and_motion": "O 87%; stretches Y–O"}, {"frequency_cm-1": 332, "symmetry": "Au", "allowed_in": "infrared", "gruneisen_parameter": 1.65, "slope_cm-1_per_GPa": 4.2, "kinetic_energy_and_motion": "O 85%; stretches Y–O"}, {"frequency_cm-1": 337, "symmetry": "Bu", "allowed_in": "infrared", "gruneisen_parameter": 1.15, "slope_cm-1_per_GPa": 3.0, "kinetic_energy_and_motion": "O 87%; bends Al₂O₇ groups"}, {"frequency_cm-1": 340, "symmetry": "Bg", "allowed_in": "Raman", "gruneisen_parameter": 1.28, "slope_cm-1_per_GPa": 3.4, "kinetic_energy_and_motion": "O 88%; stretches Y–O"}, {"frequency_cm-1": 341, "symmetry": "Au", "allowed_in": "infrared", "gruneisen_parameter": 1.39, "slope_cm-1_per_GPa": 3.7, "kinetic_energy_and_motion": "O 81%; stretches Y–O"}, {"frequency_cm-1": 345, "symmetry": "Au", "allowed_in": "infrared", "gruneisen_parameter": 1.13, "slope_cm-1_per_GPa": 3.0, "kinetic_energy_and_motion": "O 77%; bends Al₂O₇ groups"}, {"frequency_cm-1": 345, "symmetry": "Ag", "allowed_in": "Raman", "gruneisen_parameter": 1.25, "slope_cm-1_per_GPa": 3.3, "kinetic_energy_and_motion": "O 83%; bends Al₂O₇ groups"}, {"frequency_cm-1": 349, "symmetry": "Ag", "allowed_in": "Raman", "gruneisen_parameter": 1.76, "slope_cm-1_per_GPa": 4.8, "kinetic_energy_and_motion": "O 80%; bends Al₂O₇ groups"}, {"frequency_cm-1": 352, "symmetry": "Bg", "allowed_in": "Raman", "gruneisen_parameter": 1.05, "slope_cm-1_per_GPa": 2.9, "kinetic_energy_and_motion": "O 74%, Al 22%; stretches Y–O"}, {"frequency_cm-1": 358, "symmetry": "Bu", "allowed_in": "infrared", "gruneisen_parameter": 1.18, "slope_cm-1_per_GPa": 3.3, "kinetic_energy_and_motion": "O 86%; bends Al₂O₇ groups"}, {"frequency_cm-1": 360, "symmetry": "Ag", "allowed_in": "Raman", "gruneisen_parameter": 1.42, "slope_cm-1_per_GPa": 4.0, "kinetic_energy_and_motion": "O 89%; stretches Y–O"}, {"frequency_cm-1": 364, "symmetry": "Au", "allowed_in": "infrared", "gruneisen_parameter": 1.21, "slope_cm-1_per_GPa": 3.4, "kinetic_energy_and_motion": "O 84%; bends Al₂O₇ groups"}, {"frequency_cm-1": 365, "symmetry": "Bu", "allowed_in": "infrared", "gruneisen_parameter": 1.6, "slope_cm-1_per_GPa": 4.5, "kinetic_energy_and_motion": "O 86%; bends Al₂O₇ groups"}, {"frequency_cm-1": 367, "symmetry": "Bg", "allowed_in": "Raman", "gruneisen_parameter": 1.58, "slope_cm-1_per_GPa": 4.5, "kinetic_energy_and_motion": "O 84%; bends Al₂O₇ groups"}, {"frequency_cm-1": 369, "symmetry": "Au", "allowed_in": "infrared", "gruneisen_parameter": 1.38, "slope_cm-1_per_GPa": 3.9, "kinetic_energy_and_motion": "O 85%; bends Al₂O₇ groups"}, {"frequency_cm-1": 370, "symmetry": "Bu", "allowed_in": "infrared", "gruneisen_parameter": 1.6, "slope_cm-1_per_GPa": 4.6, "kinetic_energy_and_motion": "O 88%; stretches Y–O"}, {"frequency_cm-1": 370, "symmetry": "Bg", "allowed_in": "Raman", "gruneisen_parameter": 1.29, "slope_cm-1_per_GPa": 3.7, "kinetic_energy_and_motion": "O 97%; stretches Y–O"}, {"frequency_cm-1": 375, "symmetry": "Ag", "allowed_in": "Raman", "gruneisen_parameter": 0.92, "slope_cm-1_per_GPa": 2.7, "kinetic_energy_and_motion": "O 73%, Al 19%; bends Al₂O₇ groups"}, {"frequency_cm-1": 379, "symmetry": "Ag", "allowed_in": "Raman", "gruneisen_parameter": 1.0, "slope_cm-1_per_GPa": 2.9, "kinetic_energy_and_motion": "O 91%; stretches Y–O"}, {"frequency_cm-1": 380, "symmetry": "Bg", "allowed_in": "Raman", "gruneisen_parameter": 0.98, "slope_cm-1_per_GPa": 2.9, "kinetic_energy_and_motion": "O 91%; bends Al₂O₇ groups"}, {"frequency_cm-1": 384, "symmetry": "Au", "allowed_in": "infrared", "gruneisen_parameter": 0.87, "slope_cm-1_per_GPa": 2.6, "kinetic_energy_and_motion": "O 86%; bends Al₂O₇ groups"}, {"frequency_cm-1": 390, "symmetry": "Bu", "allowed_in": "infrared", "gruneisen_parameter": 0.71, "slope_cm-1_per_GPa": 2.1, "kinetic_energy_and_motion": "O 72%, Al 26%; bends Al₂O₇ groups"}, {"frequency_cm-1": 394, "symmetry": "Ag", "allowed_in": "Raman", "gruneisen_parameter": 1.05, "slope_cm-1_per_GPa": 3.2, "kinetic_energy_and_motion": "O 92%; stretches Y–O"}, {"frequency_cm-1": 396, "symmetry": "Bu", "allowed_in": "infrared", "gruneisen_parameter": 1.0, "slope_cm-1_per_GPa": 3.1, "kinetic_energy_and_motion": "O 76%, Al 23%; bends Al₂O₇ groups"}, {"frequency_cm-1": 401, "symmetry": "Bg", "allowed_in": "Raman", "gruneisen_parameter": 0.78, "slope_cm-1_per_GPa": 2.4, "kinetic_energy_and_motion": "O 72%, Al 26%; bends Al₂O₇ groups"}, {"frequency_cm-1": 406, "symmetry": "Bg", "allowed_in": "Raman", "gruneisen_parameter": 0.78, "slope_cm-1_per_GPa": 2.4, "kinetic_energy_and_motion": "O 82%, Al 16%; bends Al₂O₇ groups"}, {"frequency_cm-1": 408, "symmetry": "Au", "allowed_in": "infrared", "gruneisen_parameter": 0.81, "slope_cm-1_per_GPa": 2.6, "kinetic_energy_and_motion": "O 79%, Al 19%; bends Al₂O₇ groups"}, {"frequency_cm-1": 409, "symmetry": "Bu", "allowed_in": "infrared", "gruneisen_parameter": 0.94, "slope_cm-1_per_GPa": 3.0, "kinetic_energy_and_motion": "O 84%; stretches Y–O"}, {"frequency_cm-1": 411, "symmetry": "Ag", "allowed_in": "Raman", "gruneisen_parameter": 0.83, "slope_cm-1_per_GPa": 2.6, "kinetic_energy_and_motion": "O 86%; bends Al₂O₇ groups"}, {"frequency_cm-1": 417, "symmetry": "Bg", "allowed_in": "Raman", "gruneisen_parameter": 0.9, "slope_cm-1_per_GPa": 2.9, "kinetic_energy_and_motion": "O 78%, Al 19%; stretches Y–O"}, {"frequency_cm-1": 421, "symmetry": "Bg", "allowed_in": "Raman", "gruneisen_parameter": 0.86, "slope_cm-1_per_GPa": 2.8, "kinetic_energy_and_motion": "O 78%, Al 20%; stretches Y–O"}, {"frequency_cm-1": 421, "symmetry": "Ag", "allowed_in": "Raman", "gruneisen_parameter": 0.74, "slope_cm-1_per_GPa": 2.4, "kinetic_energy_and_motion": "O 93%; stretches Y–O"}, {"frequency_cm-1": 422, "symmetry": "Au", "allowed_in": "infrared", "gruneisen_parameter": 0.83, "slope_cm-1_per_GPa": 2.7, "kinetic_energy_and_motion": "O 73%, Al 23%; stretches Y–O"}, {"frequency_cm-1": 424, "symmetry": "Bu", "allowed_in": "infrared", "gruneisen_parameter": 0.86, "slope_cm-1_per_GPa": 2.8, "kinetic_energy_and_motion": "O 77%, Al 19%; bends Al₂O₇ groups"}, {"frequency_cm-1": 428, "symmetry": "Au", "allowed_in": "infrared", "gruneisen_parameter": 0.85, "slope_cm-1_per_GPa": 2.8, "kinetic_energy_and_motion": "O 75%, Al 21%; bends Al₂O₇ groups"}, {"frequency_cm-1": 432, "symmetry": "Ag", "allowed_in": "Raman", "gruneisen_parameter": 0.61, "slope_cm-1_per_GPa": 2.0, "kinetic_energy_and_motion": "O 73%, Al 26%; bends Al₂O₇ groups"}, {"frequency_cm-1": 437, "symmetry": "Bg", "allowed_in": "Raman", "gruneisen_parameter": 0.83, "slope_cm-1_per_GPa": 2.8, "kinetic_energy_and_motion": "O 82%; bends Al₂O₇ groups"}, {"frequency_cm-1": 442, "symmetry": "Au", "allowed_in": "infrared", "gruneisen_parameter": 1.25, "slope_cm-1_per_GPa": 4.3, "kinetic_energy_and_motion": "O 88%; stretches Y–O"}, {"frequency_cm-1": 449, "symmetry": "Bu", "allowed_in": "infrared", "gruneisen_parameter": 0.74, "slope_cm-1_per_GPa": 2.6, "kinetic_energy_and_motion": "O 62%, Al 33%; bends Al₂O₇ groups"}, {"frequency_cm-1": 452, "symmetry": "Ag", "allowed_in": "Raman", "gruneisen_parameter": 0.63, "slope_cm-1_per_GPa": 2.2, "kinetic_energy_and_motion": "O 63%, Al 30%; bends Al₂O₇ groups"}, {"frequency_cm-1": 454, "symmetry": "Au", "allowed_in": "infrared", "gruneisen_parameter": 0.79, "slope_cm-1_per_GPa": 2.8, "kinetic_energy_and_motion": "O 73%, Al 21%; bends Al₂O₇ groups"}, {"frequency_cm-1": 458, "symmetry": "Bu", "allowed_in": "infrared", "gruneisen_parameter": 0.55, "slope_cm-1_per_GPa": 1.9, "kinetic_energy_and_motion": "O 82%, Al 15%; bends Al₂O₇ groups"}, {"frequency_cm-1": 462, "symmetry": "Ag", "allowed_in": "Raman", "gruneisen_parameter": 0.8, "slope_cm-1_per_GPa": 2.9, "kinetic_energy_and_motion": "O 89%; bends Al₂O₇ groups"}, {"frequency_cm-1": 465, "symmetry": "Bg", "allowed_in": "Raman", "gruneisen_parameter": 0.9, "slope_cm-1_per_GPa": 3.2, "kinetic_energy_and_motion": "O 71%, Al 25%; bends Al₂O₇ groups"}, {"frequency_cm-1": 480, "symmetry": "Ag", "allowed_in": "Raman", "gruneisen_parameter": 0.72, "slope_cm-1_per_GPa": 2.7, "kinetic_energy_and_motion": "O 90%; stretches Y–O"}, {"frequency_cm-1": 483, "symmetry": "Au", "allowed_in": "infrared", "gruneisen_parameter": 0.67, "slope_cm-1_per_GPa": 2.5, "kinetic_energy_and_motion": "O 85%; stretches Y–O"}, {"frequency_cm-1": 485, "symmetry": "Bu", "allowed_in": "infrared", "gruneisen_parameter": 0.92, "slope_cm-1_per_GPa": 3.4, "kinetic_energy_and_motion": "O 75%, Al 23%; stretches Y–O"}, {"frequency_cm-1": 491, "symmetry": "Ag", "allowed_in": "Raman", "gruneisen_parameter": 0.67, "slope_cm-1_per_GPa": 2.5, "kinetic_energy_and_motion": "O 75%, Al 23%; bends Al₂O₇ groups"}, {"frequency_cm-1": 492, "symmetry": "Au", "allowed_in": "infrared", "gruneisen_parameter": 0.88, "slope_cm-1_per_GPa": 3.4, "kinetic_energy_and_motion": "O 91%; bends Al₂O₇ groups"}, {"frequency_cm-1": 500, "symmetry": "Bg", "allowed_in": "Raman", "gruneisen_parameter": 0.88, "slope_cm-1_per_GPa": 3.4, "kinetic_energy_and_motion": "O 94%; stretches Y–O"}, {"frequency_cm-1": 503, "symmetry": "Bg", "allowed_in": "Raman", "gruneisen_parameter": 0.67, "slope_cm-1_per_GPa": 2.6, "kinetic_energy_and_motion": "O 79%, Al 19%; bends Al₂O₇ groups"}, {"frequency_cm-1": 507, "symmetry": "Bu", "allowed_in": "infrared", "gruneisen_parameter": 0.88, "slope_cm-1_per_GPa": 3.5, "kinetic_energy_and_motion": "O 94%; stretches Y–O"}, {"frequency_cm-1": 523, "symmetry": "Bg", "allowed_in": "Raman", "gruneisen_parameter": 0.99, "slope_cm-1_per_GPa": 4.0, "kinetic_energy_and_motion": "O 88%; bends Al₂O₇ groups"}, {"frequency_cm-1": 526, "symmetry": "Au", "allowed_in": "infrared", "gruneisen_parameter": 0.67, "slope_cm-1_per_GPa": 2.7, "kinetic_energy_and_motion": "O 71%, Al 26%; stretches Y–O"}, {"frequency_cm-1": 526, "symmetry": "Bu", "allowed_in": "infrared", "gruneisen_parameter": 0.92, "slope_cm-1_per_GPa": 3.7, "kinetic_energy_and_motion": "O 90%; stretches Y–O"}, {"frequency_cm-1": 536, "symmetry": "Ag", "allowed_in": "Raman", "gruneisen_parameter": 0.75, "slope_cm-1_per_GPa": 3.1, "kinetic_energy_and_motion": "O 74%, Al 21%; bends Al₂O₇ groups"}, {"frequency_cm-1": 542, "symmetry": "Bu", "allowed_in": "infrared", "gruneisen_parameter": 0.64, "slope_cm-1_per_GPa": 2.7, "kinetic_energy_and_motion": "O 76%, Al 21%; bends Al₂O₇ groups"}, {"frequency_cm-1": 548, "symmetry": "Au", "allowed_in": "infrared", "gruneisen_parameter": 0.79, "slope_cm-1_per_GPa": 3.3, "kinetic_energy_and_motion": "O 87%; bends Al₂O₇ groups"}, {"frequency_cm-1": 552, "symmetry": "Ag", "allowed_in": "Raman", "gruneisen_parameter": 1.15, "slope_cm-1_per_GPa": 4.9, "kinetic_energy_and_motion": "O 89%; stretches Y–O"}, {"frequency_cm-1": 575, "symmetry": "Ag", "allowed_in": "Raman", "gruneisen_parameter": 0.36, "slope_cm-1_per_GPa": 1.6, "kinetic_energy_and_motion": "O 50%, Al 48%; stretches Al–O symmetrically"}, {"frequency_cm-1": 578, "symmetry": "Bu", "allowed_in": "infrared", "gruneisen_parameter": 0.4, "slope_cm-1_per_GPa": 1.8, "kinetic_energy_and_motion": "O 56%, Al 42%; stretches Al–O symmetrically"}, {"frequency_cm-1": 579, "symmetry": "Bg", "allowed_in": "Raman", "gruneisen_parameter": 0.73, "slope_cm-1_per_GPa": 3.3, "kinetic_energy_and_motion": "O 77%, Al 20%; stretches Y–O"}, {"frequency_cm-1": 581, "symmetry": "Au", "allowed_in": "infrared", "gruneisen_parameter": 0.35, "slope_cm-1_per_GPa": 1.6, "kinetic_energy_and_motion": "O 59%, Al 40%; stretches Al–O symmetrically"}, {"frequency_cm-1": 583, "symmetry": "Bg", "allowed_in": "Raman", "gruneisen_parameter": 0.5, "slope_cm-1_per_GPa": 2.2, "kinetic_energy_and_motion": "O 72%, Al 24%; stretches Y–O"}, {"frequency_cm-1": 700, "symmetry": "Bu", "allowed_in": "infrared", "gruneisen_parameter": 0.99, "slope_cm-1_per_GPa": 5.3, "kinetic_energy_and_motion": "O 89%; stretches Al–O"}, {"frequency_cm-1": 705, "symmetry": "Bg", "allowed_in": "Raman", "gruneisen_parameter": 0.96, "slope_cm-1_per_GPa": 5.2, "kinetic_energy_and_motion": "O 88%; stretches Al–O"}, {"frequency_cm-1": 708, "symmetry": "Au", "allowed_in": "infrared", "gruneisen_parameter": 1.08, "slope_cm-1_per_GPa": 5.9, "kinetic_energy_and_motion": "O 83%, Al 17%; stretches Al–O"}, {"frequency_cm-1": 710, "symmetry": "Ag", "allowed_in": "Raman", "gruneisen_parameter": 1.07, "slope_cm-1_per_GPa": 5.8, "kinetic_energy_and_motion": "O 86%; stretches Al–O"}, {"frequency_cm-1": 737, "symmetry": "Ag", "allowed_in": "Raman", "gruneisen_parameter": 1.13, "slope_cm-1_per_GPa": 6.4, "kinetic_energy_and_motion": "O 75%, Al 25%; stretches Al–O"}, {"frequency_cm-1": 740, "symmetry": "Bu", "allowed_in": "infrared", "gruneisen_parameter": 1.08, "slope_cm-1_per_GPa": 6.2, "kinetic_energy_and_motion": "O 79%, Al 20%; stretches Al–O"}, {"frequency_cm-1": 745, "symmetry": "Au", "allowed_in": "infrared", "gruneisen_parameter": 1.11, "slope_cm-1_per_GPa": 6.4, "kinetic_energy_and_motion": "O 70%, Al 29%; stretches Al–O antisymmetrically"}, {"frequency_cm-1": 757, "symmetry": "Ag", "allowed_in": "Raman", "gruneisen_parameter": 1.16, "slope_cm-1_per_GPa": 6.8, "kinetic_energy_and_motion": "O 62%, Al 38%; stretches Al–O antisymmetrically"}, {"frequency_cm-1": 763, "symmetry": "Au", "allowed_in": "infrared", "gruneisen_parameter": 1.09, "slope_cm-1_per_GPa": 6.4, "kinetic_energy_and_motion": "O 70%, Al 30%; stretches Al–O antisymmetrically"}, {"frequency_cm-1": 766, "symmetry": "Bg", "allowed_in": "Raman", "gruneisen_parameter": 1.04, "slope_cm-1_per_GPa": 6.2, "kinetic_energy_and_motion": "O 77%, Al 22%; stretches Al–O"}, {"frequency_cm-1": 770, "symmetry": "Ag", "allowed_in": "Raman", "gruneisen_parameter": 0.96, "slope_cm-1_per_GPa": 5.7, "kinetic_energy_and_motion": "O 73%, Al 26%; stretches Al–O"}, {"frequency_cm-1": 775, "symmetry": "Au", "allowed_in": "infrared", "gruneisen_parameter": 0.89, "slope_cm-1_per_GPa": 5.3, "kinetic_energy_and_motion": "O 79%, Al 21%; stretches Al–O"}, {"frequency_cm-1": 781, "symmetry": "Bg", "allowed_in": "Raman", "gruneisen_parameter": 0.98, "slope_cm-1_per_GPa": 5.9, "kinetic_energy_and_motion": "O 74%, Al 25%; stretches Al–O"}, {"frequency_cm-1": 783, "symmetry": "Bu", "allowed_in": "infrared", "gruneisen_parameter": 1.02, "slope_cm-1_per_GPa": 6.2, "kinetic_energy_and_motion": "O 64%, Al 36%; stretches Al–O antisymmetrically"}, {"frequency_cm-1": 787, "symmetry": "Bu", "allowed_in": "infrared", "gruneisen_parameter": 1.16, "slope_cm-1_per_GPa": 7.0, "kinetic_energy_and_motion": "O 67%, Al 33%; stretches Al–O antisymmetrically"}, {"frequency_cm-1": 800, "symmetry": "Bg", "allowed_in": "Raman", "gruneisen_parameter": 1.11, "slope_cm-1_per_GPa": 6.9, "kinetic_energy_and_motion": "O 61%, Al 38%; stretches Al–O antisymmetrically"}, {"frequency_cm-1": 807, "symmetry": "Au", "allowed_in": "infrared", "gruneisen_parameter": 1.08, "slope_cm-1_per_GPa": 6.7, "kinetic_energy_and_motion": "O 62%, Al 38%; stretches Al–O antisymmetrically"}, {"frequency_cm-1": 811, "symmetry": "Ag", "allowed_in": "Raman", "gruneisen_parameter": 1.01, "slope_cm-1_per_GPa": 6.3, "kinetic_energy_and_motion": "O 61%, Al 39%; stretches Al–O antisymmetrically"}, {"frequency_cm-1": 821, "symmetry": "Bu", "allowed_in": "infrared", "gruneisen_parameter": 0.99, "slope_cm-1_per_GPa": 6.3, "kinetic_energy_and_motion": "O 69%, Al 30%; stretches Al–O antisymmetrically"}, {"frequency_cm-1": 826, "symmetry": "Bg", "allowed_in": "Raman", "gruneisen_parameter": 0.99, "slope_cm-1_per_GPa": 6.3, "kinetic_energy_and_motion": "O 57%, Al 43%; stretches Al–O antisymmetrically"}, {"frequency_cm-1": 829, "symmetry": "Ag", "allowed_in": "Raman", "gruneisen_parameter": 1.02, "slope_cm-1_per_GPa": 6.5, "kinetic_energy_and_motion": "O 69%, Al 31%; stretches Al–O antisymmetrically"}, {"frequency_cm-1": 855, "symmetry": "Bu", "allowed_in": "infrared", "gruneisen_parameter": 0.9, "slope_cm-1_per_GPa": 6.0, "kinetic_energy_and_motion": "O 63%, Al 37%; stretches Al–O antisymmetrically"}, {"frequency_cm-1": 855, "symmetry": "Bg", "allowed_in": "Raman", "gruneisen_parameter": 0.94, "slope_cm-1_per_GPa": 6.2, "kinetic_energy_and_motion": "O 66%, Al 34%; stretches Al–O antisymmetrically"}, {"frequency_cm-1": 881, "symmetry": "Au", "allowed_in": "infrared", "gruneisen_parameter": 0.94, "slope_cm-1_per_GPa": 6.4, "kinetic_energy_and_motion": "O 61%, Al 38%; stretches Al–O antisymmetrically"}, {"frequency_cm-1": 909, "symmetry": "Bu", "allowed_in": "infrared", "gruneisen_parameter": 0.79, "slope_cm-1_per_GPa": 5.5, "kinetic_energy_and_motion": "O 86%; stretches Al–O antisymmetrically"}, {"frequency_cm-1": 909, "symmetry": "Bg", "allowed_in": "Raman", "gruneisen_parameter": 0.79, "slope_cm-1_per_GPa": 5.5, "kinetic_energy_and_motion": "O 86%; stretches Al–O antisymmetrically"}, {"frequency_cm-1": 910, "symmetry": "Ag", "allowed_in": "Raman", "gruneisen_parameter": 0.78, "slope_cm-1_per_GPa": 5.5, "kinetic_energy_and_motion": "O 86%; stretches Al–O antisymmetrically"}, {"frequency_cm-1": 910, "symmetry": "Au", "allowed_in": "infrared", "gruneisen_parameter": 0.78, "slope_cm-1_per_GPa": 5.5, "kinetic_energy_and_motion": "O 86%; stretches Al–O antisymmetrically"}], "bulk_modulus_GPa": 129, "percent_change_of_axes_for_1_percent_of_volume": {"a": 0.34, "b": 0.32, "c": 0.35}}, "structure": {"cell": {"a": 7.347, "b": 10.415, "c": 11.135, "beta": 108.35}, "sites": [["Y", "4e", 0.0852, 0.117, 0.4117], ["Y", "4e", 0.2321, 0.6118, 0.7131], ["Y", "4e", 0.2764, 0.0941, 0.8051], ["Y", "4e", 0.4092, 0.6326, 0.0587], ["Al", "4e", 0.0883, 0.6801, 0.3842], ["Al", "4e", 0.4551, 0.1748, 0.1243], ["O", "4e", 0.0258, 0.5244, 0.3293], ["O", "4e", 0.0332, 0.2286, 0.7477], ["O", "4e", 0.1134, 0.7366, 0.5366], ["O", "4e", 0.1891, 0.0033, 0.6064], ["O", "4e", 0.3185, 0.7228, 0.3824], ["O", "4e", 0.3218, 0.2366, 0.9779], ["O", "4e", 0.3334, 0.0002, 0.3911], ["O", "4e", 0.4329, 0.0104, 0.1414], ["O", "4e", 0.4759, 0.2418, 0.7659]], "relaxed_in": "r²SCAN", "starting_structure": "a calculated one from the Materials Project"}, "ground_state": {"method": "r²SCAN", "program": "dft", "energy_above_hull_meV_per_atom": 22, "magnetic_order": "none"}, "notes_on_the_results": {"notes": ["A separate calculation of its harmonic spectrum, by frozen waves, found no imaginary mode at its own wavevectors."]}, "run_times": {"this_property": ["r²SCAN relaxation in a fixed cell, 7 runs (60 atoms, 48 k-points): from 46 s (3 steps) to 95 s (5 steps) on 16 vCPUs (AMD EPYC), summing to 8.5 min.", "r²SCAN DFPT Γ-point phonons with their ground state, 3 runs (60 atoms, 12 k-points): 3.5 to 3.8 min each on 16 vCPUs, summing to 11 min.", "Together these used 5.2 vCPU-hours."]}}